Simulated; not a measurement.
{"formula": "CsCaUBr6", "space_group": "P-31c", "property": "effective masses", "method": {"name": "r²SCAN+U without spin–orbit coupling or phonons, as the bare bands' conductivity masses, averaged over each edge's carriers at 300 K", "program": "The DFT code and BoltzTraP2 26.3.1"}, "notes": ["A carrier's mass is the harmonic mean over directions.", "The distance to the next band is the least at one k-point, among the states within 0.1 eV of the edge.", "A density-of-states mass is that of one band with both spins which would hold as many carriers.", "The moments are held in their order, which a real crystal may have lost at 300 K. Another order, even of nearly the same energy, can halve or double a heavy mass.", "Values are capped at 50 mₑ. A heavier mass is only rough, and the interpolation's noise can make it far too light.", "These masses can depend strongly on the U, and with the same U two codes differed by a quarter in one of our tests. Real carriers in such a crystal may hop as small polarons, which are left out.", "In reality an actinide's 5f bands are much changed by spin–orbit coupling and by correlation, which are left out, so the figures for any edge that is made of them are only a rough guide.", "Coordinates of k are in the reciprocal axes of the conventional cell.", "The remaining notes are on the crystal's structure and ground state.", "The ground state's moments on uranium are the spins alone, without the orbital moments that spin–orbit coupling brings. The real moments on uranium, and their order, may be quite different, or they may vanish.", "In our tests on UO₂, CeO₂ and CeF₃, the gap in r²SCAN+U was about 1 to 3 eV too narrow (against the measured gaps in Chen and Kaltsoyannis, J. Phys. Chem. C 126, 11426, 2022; Lukens et al., Chemical Science, 2023; and Itoh et al., Journal of Luminescence, 2009).", "With spin–orbit coupling a gap in r²SCAN+U is usually too narrow, so it needn't be nearer the real one than the gap without.", "r²SCAN+U can choose the wrong magnetic order, or give one to a crystal that really has none."], "caution": "Some of these results are doubtful; see the notes after them.", "structure": {"cell": {"a": 7.603, "c": 15.798}, "sites": [["Cs", "2b", 0, 0, 0], ["Ca", "2c", "1/3", "2/3", 0.25], ["U", "2d", "2/3", "1/3", 0.25], ["Br", "12i", 0.0029, 0.3774, 0.1441]], "relaxed_in": "r²SCAN+U (U = 1 eV on uranium)", "starting_structure": "a calculated one from the Alexandria database"}, "values": {"electron_mass_mₑ": 10, "electron_masses_by_direction_mₑ": {"in the ab plane": 6.8, "along c": "over 50"}, "electron_density_of_states_mass_mₑ": 9.4, "effective_density_of_conduction_states_at_300_K_per_cm3": 7.2e+20, "conduction_bottom_at": "M", "distance_to_the_next_conduction_band_of_its_spin_eV": 0.0, "distance_to_the_conduction_bottom_of_the_other_spin_eV": 0.51, "hole_mass_mₑ": "over 50", "hole_masses_by_direction_mₑ": {"in the ab plane": "over 50", "along c": "over 50"}, "hole_density_of_states_mass_mₑ": 29, "effective_density_of_valence_states_at_300_K_per_cm3": 3.9e+21, "valence_top_at": "near k = (0.33, 0.33, 0.13)", "distance_to_the_next_valence_band_of_its_spin_eV": 0.0, "distance_to_the_valence_top_of_the_other_spin_eV": 2.59}, "ground_state": {"method": "r²SCAN+U", "program": "dft", "energy_above_hull_meV_per_atom": 22, "magnetic_order": "ferromagnetic", "kind_of_order_is_decided_in_this_method": false}, "notes_on_the_results": {"notes": ["Electrons, whose edge lies at M: 6.84 mₑ in the ab plane and 200 along c, with a harmonic mean of 10.1. Their density-of-states mass, that of one band with both spins which would hold as many carriers as all their valleys do, is 9.41 mₑ. At the edge's own wavevector, the next band of its spin lies 0.02 eV higher. Among the states within 0.1 eV of the edge, that vertical distance falls to zero. The other spin's edge lies about 0.51 eV higher.", "The valence band comes within 0.02 eV of its top at M too.", "Holes, whose edge lies at a point near k = (0.33, 0.33, 0.13): 390 mₑ in the ab plane and 1000 along c, with a harmonic mean of 490. Their band comes within 0.02 eV of that edge at M, where the gap counts as direct. Their density-of-states mass, that of one band with both spins which would hold as many carriers as all their valleys do, is 29.1 mₑ. At the edge's own wavevector, the next band of its spin lies 0.01 eV lower. Among the states within 0.1 eV of the edge, that vertical distance falls to zero. The other spin's edge lies about 2.59 eV lower.", "HSE06 puts the conduction bottom near k = (0.36, 0.29, 0.11), so the electrons' masses may differ from these.", "The remaining notes are on the crystal's structure and ground state.", "The magnetic order is undecided, since the lowest states are too close to rank with confidence. The spins lie 7.6 Å or more apart and hardly couple, so they would be paramagnetic at all but the lowest temperatures."], "on_the_method": {"known_error": "We have no test on magnets or on bands as narrow as its electrons' and holes', whose masses depend strongly on the functional and the U, and whose real carriers often hop as small polarons."}}, "run_times": {"this_property": ["r²SCAN+U single point with band energies, 5 runs (18 atoms, 75 k-points, spin-polarised): from 49 s (bands at 12 k-points) to 5.5 min (bands at 320 k-points) on 16 vCPUs (Intel Xeon), summing to 15 min.", "BoltzTraP2, band interpolation and Boltzmann transport (18 atoms, 18 bands, 68 irreducible k-points): 3 s on 4 vCPUs (AMD EPYC).", "Together these used 3.9 vCPU-hours."]}}